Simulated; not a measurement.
{"formula": "Mg2PdCuGa4", "space_group": "Amm2", "property": "electric field gradients and quadrupole couplings", "method": {"name": "r²SCAN", "program": "our DFT code", "known_error": "In our tests on 74 crystals, 83 quadrupole couplings of various elements lay typically 10% from the measured ones, and within 25% four times in five, though small ones can be far off."}, "notes": ["The gradients are for atoms at rest. Vzz is the tensor's principal value of largest size. A coupling is the size of eQVzz/h, for the isotope's tabulated quadrupole moment Q (Stone, IAEA, INDC(NDS)-0833, 2021). A site's number counts its element's sites in the structure's order.", "The gradient at Pd is what is left of large parts that cancel. In our repeats of gradients over 0.3 × 10²¹ V/m² that passed our other checks, our DFT code's and VASP's sizes differed by over a quarter at 3 of 36 sites of Pd and 12 of 55 of Pt."], "caution": "Some of these results are doubtful; see the notes after them.", "structure": {"cell": {"a": 6.973, "b": 4.051, "c": 9.286}, "sites": [["Mg", "2a", 0, 0, 0], ["Mg", "2b", 0.5, 0, 0.1461], ["Pd", "2a", 0, 0, 0.2884], ["Cu", "2b", 0.5, 0, 0.8596], ["Ga", "4c", 0.2024, 0, 0.7099], ["Ga", "4c", 0.3094, 0, 0.4373]], "relaxed_in": "r²SCAN", "starting_structure": "a calculated one from the Open Quantum Materials Database"}, "values": {"sites": {"Mg1": {"Vzz_1e21_V_per_m2": 1.76, "asymmetry": 0.95, "isotope": "25Mg", "quadrupole_coupling_size_MHz": 8.49, "highest_NQR_line_MHz": 2.27}, "Mg2": {"Vzz_1e21_V_per_m2": 1.25, "asymmetry": 0.84, "isotope": "25Mg", "quadrupole_coupling_size_MHz": 6.03, "highest_NQR_line_MHz": 1.64}, "Pd": {"Vzz_1e21_V_per_m2": 2.61, "asymmetry": 0.58, "isotope": "105Pd", "quadrupole_coupling_size_MHz": 41.6, "highest_NQR_line_MHz": 11.8}, "Cu": {"Vzz_1e21_V_per_m2": 1.28, "asymmetry": 0.97, "isotope": "63Cu", "quadrupole_coupling_size_MHz": 6.78, "highest_NQR_line_MHz": 3.89}, "Ga1": {"Vzz_1e21_V_per_m2": 3.68, "asymmetry": 0.58, "isotope": "69Ga", "quadrupole_coupling_size_MHz": 15.2, "highest_NQR_line_MHz": 8.02}, "Ga2": {"Vzz_1e21_V_per_m2": 3.03, "asymmetry": 0.94, "isotope": "69Ga", "quadrupole_coupling_size_MHz": 12.5, "highest_NQR_line_MHz": 7.11}}}, "ground_state": {"method": "r²SCAN", "program": "our DFT code", "energy_above_hull_meV_per_atom": 0, "magnetic_order": "none"}, "notes_on_the_results": {"notes": ["By Löwdin's projections, Cu's d orbitals hold 9.72 electrons, and dxy + dx²−y² − (dxz + dyz)/2 − dz² is −0.02, with z along the axis of Vzz. These counts move charge from anions to cations, so they compare only between sites with like neighbours, and to about 0.03 electron. A positive imbalance makes Vzz more positive, but uneven p orbitals, which aren't counted, often outweigh it.", "At Mg1, Mg2, Pd, Ga1 and Ga2, a coarser mesh of k-points may change the gradient by up to a quarter, or by 0.04 × 10²¹ V/m² where it is small.", "Where the asymmetry is near 1, Vzz's sign and axis say little."]}, "run_times": {"this_property": ["Our DFT code, r²SCAN single point with electric field gradients, 2 runs (8 atoms): 25 s (1,470 k-points) and 41 s (2,880 k-points) on 16 vCPUs (AMD EPYC).", "Our DFT code, r²SCAN single point (8 atoms, 800 k-points): 62 s on 4 vCPUs (AMD EPYC).", "Together these used 22 vCPU-minutes."]}}